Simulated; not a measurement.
{"property": "binding of a point defect to a dislocation", "host": "Ge", "host_structure": "diamond-cubic", "dislocation": "90° Shockley partial", "burgers_vector": "1/6⟨112⟩, 2.32 Å long", "line": "⟨110⟩", "glide_plane": "{111}", "form": "glide set, with the double-period reconstruction", "defect": "Ag in place of Ge", "series": ["Substitutes for Ge, and its vacancy, at the 90° Shockley partial (double period) in Ge, by defect", "Ag in place of Ge at the dislocations of Ge, by dislocation", "Substitutional Ag at the 90° Shockley partial (double period) in diamond-cubic elements, by host"], "definition": "The defect's energy in the perfect crystal less that at its best place found at the core, each over the same cell without it, so that a positive value means attraction. The defect is defined by the atoms added and removed, and may take any shape. The main value has the Fermi level at the middle of each method's own gap, and on each side the charge that HSE06 makes stable there, among those found. The cores' own bands keep their filling.", "cell": "A periodic cell of 576 atoms, 16.1 Å long along the line, has two straight dislocations of opposite sign, joined by a ribbon of intrinsic stacking fault. Each lies 20 Å from the nearest other, and the cell was strained to cancel its mean stress, except along the line. One dislocation takes the defect.", "method": "Plane-wave PAW DFT in our DFT code, at 0 K, with no vibrations or spin–orbit coupling. Every run has a cutoff of 330 eV (the middle of its fade, and below the program's default for many elements), with our DFT code's larger frozen core for Ge, and Gaussian smearing of 0.01 eV. r²SCAN relaxed the structures, at its own lattice. The values in HSE06 and a dielectric-dependent r²SCAN hybrid (5.6% exact exchange, which is 1/ε∞ in r²SCAN) are single points on those. Each supercell's energy follows our DFT code's search for lower electronic states, magnetic ones included. The reference is a perfect supercell of 576 atoms with the same length along the line. Forces are under 0.02 eV/Å, at the k-point (¼, ¼, ¼). Charged cells have Kumagai and Oba's correction, with r²SCAN's static permittivity (a mean of 17.7), and the two cells are aligned by the potential at the atoms farthest from the cores. A charge counts only where our own test finds its carriers bound to the defect, and not spread through the cell or along a core. A carrier that only a hybrid's own relaxation would trap is missed.", "search": "At the core the learned potential PET-MAD made 79 relaxations, from unlike sites and from random leaps. At each charge of the main search another learned potential relaxed 59 starts. DFT relaxed 18 structures: the lowest of those and some sites picked for their strain or bonding, and at other charges its own lowest and some with a bond opened. The perfect crystal was searched likewise, with 10 in DFT.", "known_errors": "This kind of calculation missed its small check against measurements. In Si, r²SCAN binds neutral O 44% and neutral B 90% more strongly than measured, and neutral Au 53% more weakly, though measurements average over sites. A weaker check of sites, mostly against images of nitride alloys, passed with 9 of 10: in eight cases in GaN, AlN and diamond (four from one experiment) r²SCAN puts the solute on the observed side of the core, as its size alone would, and in GaN it picks the dislocation that gathers more Al, but not the one that gathers more Mg. Binding energies in other hosts, and the charge levels, are unchecked. In 15 repeats, a cell with 1.8 times the atoms changed r²SCAN's binding by 0.025 eV (3%) on average, and by up to 0.08 eV (20%) for a charged dopant in GaAs. In 5, a longer line changed it by 0.016 eV (1%) on average. In 29 random cases, two searches from different seeds, one twice as wide and neither with exchanges of atoms, gave main values within 0.05 eV in 25. For a vacancy and an interstitial in SiC they differed by 0.6 and 0.7 eV (19 and 66%). In 6 cases the energy at some charge differed by over 0.1 eV, so the other charges and the levels are less sure. On 67 bindings in 14 semiconductors, r²SCAN in VASP differed by 0.024 eV (2%) on average, and at most by 0.18 eV (43%), for Cu in InP. That leaves out five in which VASP ended in another spin state, and those in which it gave no value. In 58 tests of r²SCAN, PBEsol and RPBE on small cells, these settings gave forces within 0.5% of those at 600 eV with the default cores.", "doubts": ["Some of these results are doubtful; see the notes after them."], "charge": {"at_the_core": -1, "in_the_perfect_crystal": -1}, "binding_energy_eV": {"r²SCAN": 1.3, "HSE06": 1.44, "dielectric-dependent r²SCAN hybrid": 1.36}, "agreement": "All find attraction. They span 0.14 eV, or 10% of their mean size.", "by_charge": {"+3": {"r²SCAN at the core": "leaves holes in a band", "r²SCAN in the perfect crystal": "leaves holes in a band"}, "+2": {"r²SCAN at the core": "not calculated", "r²SCAN in the perfect crystal": "4 Ge at 2.49–2.50 Å, 1.0 μB, and metastable, as freeing carriers to a band gains 0.10 eV"}, "+1": {"r²SCAN at the core": "4 Ge at 2.52–2.59 Å, 0.0 μB, but not stable while the clean core is neutral, so the core itself may hold these carriers", "r²SCAN in the perfect crystal": "4 Ge at 2.48–2.50 Å, 0.0 μB"}, "0": {"r²SCAN at the core": "4 Ge at 2.52–2.58 Å, 1.0 μB, but not stable while the clean core is neutral, so the core itself may hold these carriers", "r²SCAN in the perfect crystal": "4 Ge at 2.48 Å, 1.0 μB"}, "−1": {"r²SCAN at the core": "4 Ge at 2.47–2.52 Å, 0.0 μB", "r²SCAN in the perfect crystal": "4 Ge at 2.46–2.47 Å, 0.0 μB", "binding_eV": {"r²SCAN": 1.3, "HSE06": 1.44}}, "−2": {"r²SCAN at the core": "not calculated", "r²SCAN in the perfect crystal": "4 Ge at 2.44–2.46 Å, 1.0 μB"}, "−3": {"r²SCAN at the core": "not calculated", "r²SCAN in the perfect crystal": "4 Ge at 2.43 Å, 0.0 μB, and metastable, as freeing carriers to a band gains 0.23 eV"}}, "charge_levels": {"about": "Transitions between the charges that count, in eV above the perfect crystal's valence edge, so with no shallow, hydrogen-like ones. HSE06 has only the charges that r²SCAN makes stable in or near its gap, at the core or in the crystal. The core's are given only within the window in which the clean core stays neutral, as judged by the clean array's bands and by opening a bond to trap two carriers.", "r²SCAN": {"crystal's_gap": 0.34, "in_the_perfect_crystal": {"+1/0": 0.04, "0/−1": 0.13}, "window": [0.02, 0.24], "at_the_core": "none found", "binding_eV_with_the_Fermi_level_at_the_window's_ends": [1.17, 1.3]}, "HSE06": {"crystal's_gap": 0.77, "in_the_perfect_crystal": {"+1/0": 0.1, "0/−1": 0.21, "−1/−2": 0.53, "−2/−3": 0.71}, "window": [0.04, 0.61], "at_the_core": "none found", "binding_eV_with_the_Fermi_level_at_the_window's_ends": [1.21, 1.36]}}, "by_place": {"about": "r²SCAN's binding at each unlike place that it relaxed, with the charge −1 there and in the perfect crystal.", "columns": ["x from the core's middle (Å)", "y", "the clean site's volume (% over the crystal's)", "nearest atoms", "binding (eV)"], "rows": [[0.9, 0.4, 2.6, "4 Ge at 2.47–2.52 Å", 1.3], [-0.6, 0.3, 2.5, "4 Ge at 2.45–2.52 Å", 1.22], [0.9, -0.5, 1.5, "4 Ge at 2.51–2.55 Å", 0.99], [0.7, -0.4, 0.6, "4 Ge at 2.44–2.61 Å", 0.95], [-0.4, -0.5, 1.5, "4 Ge at 2.44–2.61 Å", 0.92], [2.9, -0.5, 3.1, "4 Ge at 2.48–2.51 Å", 0.88], [2.4, 3.5, 7.2, "4 Ge at 2.51–2.53 Å", 0.78], [-9.2, 9.4, 0.2, "4 Ge at 2.46–2.48 Å", 0.09, "between the dislocations"], [-2.2, -3.9, -5.8, "4 Ge at 2.42–2.46 Å", -0.19]]}, "structures_in_r²SCAN": {"about": "Of the main states. Atoms are given in Å from the guest, with z along the line, and at the core y normal to {111}. The crystal's nearest neighbours are 2.46 Å apart. A Löwdin charge depends on its basis, and suits only a comparison of the two places.", "clean_core": {"period_ang": 8.03, "in_8.03_ang_of_line": {"rings_of_3_4_5_or_7_atoms": {"5": 4, "7": 8}, "atoms_without_their_four_usual_neighbours": {}}, "shortest_and_longest_bonds_ang": {"Ge–Ge": [2.4, 2.58]}, "least_and_greatest_bond_angle_deg": [94, 134]}, "at_the_core": {"ang_from_the_core's_middle": 1.0, "side": "level with its middle", "clean_site's_Voronoi_volume_percent_over_the_crystal's": 2.6, "clean_site's_neighbours": {"Ge": 4}, "electron's_potential_energy_at_the_clean_site_over_the_far_atoms'_eV": 0.01, "nearest_atoms": "4 Ge at 2.47–2.52 Å", "ang_off_its_site": 0.07, "host_atoms_that_moved_over_0.3_bonds": 0, "Lowdin_charge_e": 0.74, "moment_added_to_the_cell_muB": 0.0, "charge_correction_eV": 0.04, "atoms": ["Ag 0.00 0.00 0.00", "Ge -1.20 -0.98 -1.92", "Ge -0.89 2.30 -0.36", "Ge 2.19 -1.10 -0.49", "Ge -0.01 -0.96 2.33", "Ge 1.53 3.13 -0.44", "Ge 3.35 -0.13 1.45", "Ge -3.56 -1.03 -0.72", "Ge -0.67 -3.31 1.73", "Ge 2.83 2.32 1.54", "Ge 3.07 -0.15 -2.57", "Ge -2.07 3.20 1.60", "Ge -0.77 -3.40 -2.32", "Ge 2.23 -1.10 3.38", "Ge 0.32 -4.26 -0.32", "Ge -1.49 -0.10 4.03", "Ge 2.61 -3.49 -0.44", "Ge 2.79 2.33 -2.45"]}, "in_the_perfect_crystal": {"nearest_atoms": "4 Ge at 2.46–2.47 Å", "ang_off_its_site": 0.04, "host_atoms_that_moved_over_0.3_bonds": 0, "Lowdin_charge_e": 0.73, "moment_added_to_the_cell_muB": 0.0, "charge_correction_eV": 0.05, "atoms": ["Ag 0.00 0.00 0.00", "Ge -2.26 -0.98 0.00", "Ge 0.18 2.45 0.00", "Ge 1.10 -0.77 -2.07", "Ge 1.09 -0.77 2.07", "Ge -1.08 3.24 -1.97", "Ge -3.41 -0.07 -1.97", "Ge -1.08 3.24 1.97", "Ge -3.42 -0.07 1.97", "Ge 1.16 -3.23 -2.02", "Ge 1.16 -3.24 2.02", "Ge 3.44 -0.02 2.02", "Ge 3.44 -0.02 -2.02", "Ge 0.03 -0.02 -4.09", "Ge 0.03 -0.02 4.10", "Ge -2.36 -3.39 0.00", "Ge 2.41 3.36 0.00"]}}, "notes_on_the_results": {"doubts": ["Our DFT code warned of gap_may_close in HSE06 and the dielectric-dependent r²SCAN hybrid."]}, "run_times": ["r²SCAN relaxation of the host alone in the dipole's cell, with a search for lower electronic states, in our DFT code (576 atoms): 376 s on 32 vCPUs (AMD EPYC).", "a search of a defect's sites and shapes, with the learned potential PET-MAD, 2 runs (576 atoms): 231 to 302 s each on 16 vCPUs (AMD EPYC, Intel Xeon).", "r²SCAN relaxation of the defect in the dipole's cell, with a search for lower electronic states, in our DFT code, 18 runs (576 atoms): 43 to 75 s each on one H100.", "relaxations with a learned potential, and not DFT, 11 runs (576 atoms): 4 to 19 s each on one shared H100.", "r²SCAN relaxation of the host after the guest has left, in the dipole's cell, with a search for lower electronic states, in our DFT code, 4 runs (576 atoms): 27 to 39 s each on one H100.", "HSE06 single point of the defect in the dipole's cell, with a search for lower electronic states, in our DFT code, 2 runs (576 atoms): 59 to 62 s each on one H100.", "HSE06 single point of the host alone in the dipole's cell, with a search for lower electronic states, in our DFT code (576 atoms): 48 s on one H200.", "r²SCAN relaxation of carriers that the clean core traps, in the dipole's cell, with a search for lower electronic states, in our DFT code, 2 runs (576 atoms): 417 to 443 s each on 32 vCPUs (AMD EPYC).", "dielectric-dependent r²SCAN hybrid single point of the defect in the dipole's cell, with a search for lower electronic states, in our DFT code (576 atoms): 71 s on one H100.", "dielectric-dependent r²SCAN hybrid single point of the host alone in the dipole's cell, with a search for lower electronic states, in our DFT code (576 atoms): 61 s on one H200.", "r²SCAN relaxation of the host alone in the perfect supercell, with a search for lower electronic states, in our DFT code (576 atoms): 359 s on 32 vCPUs (AMD EPYC).", "r²SCAN relaxation of the defect in the perfect supercell, with a search for lower electronic states, in our DFT code, 10 runs (576 atoms): 37 to 82 s each on one H100.", "HSE06 single point of the defect in the perfect supercell, with a search for lower electronic states, in our DFT code, 6 runs (576 atoms): 59 to 190 s each on one H100.", "HSE06 single point of the host alone in the perfect supercell, with a search for lower electronic states, in our DFT code (576 atoms): 46 s on one H200.", "dielectric-dependent r²SCAN hybrid single point of the defect in the perfect supercell, with a search for lower electronic states, in our DFT code (576 atoms): 75 s on one H100.", "dielectric-dependent r²SCAN hybrid single point of the host alone in the perfect supercell, with a search for lower electronic states, in our DFT code (576 atoms): 62 s on one H200."]}